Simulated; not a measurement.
{"formula": "InGeS3", "space_group": "P-31m", "property": "point defect", "of": {"defect": "N on S's site"}, "method": {"name": "r²SCAN+rVV10 supercell at one k-point, searched from several starting structures in PBEsol, corrected for its size, and set against HSE06's band edges", "program": "VASP 6.6.1, with our DFT code for the band edges and the permittivity, and pydefect 0.10.1 for the correction", "known_error": "Twenty-four acceptors' levels were 0.26 eV from measured ones on average, and mostly too deep; formation energies were 0.5 eV off for Schottky and Frenkel pairs, nearly all in halides, and a like calculation of neutral oxygen vacancies was 0.8 eV off."}, "notes": ["Charges from +1 to −1 were calculated, in a supercell of 60 atoms whose images lie 10.9 Å apart. There, at one mean-value k-point, away from Γ, VASP relaxed ten defect structures with PBEsol, and then, with r²SCAN+rVV10, the best at each charge that the defect held. A relaxation stops, often at its first step in the second functional, once it is predicted to gain under 4 meV more in the first or 8 meV in the second, and that gain is counted. One that runs out of steps may have up to 50 meV left. The size correction (after Kumagai and Oba) uses a static permittivity of 5.4 to 15.0 by axis.", "N₂ is taken as no richer than at 1000 K and 1 bar, and all else is at 0 K.", "Only the nearest neighbours are listed, so longer bonds may be left out.", "The remaining notes are on the crystal's structure and ground state.", "The gap in r²SCAN+rVV10 is typically 20 to 30% too narrow, by our tests."], "caution": "The crystal's structure or ground state is in some doubt; see the notes after the results.", "structure": {"cell": {"a": 6.298, "c": 6.549}, "sites": [["In", "2c", "1/3", "2/3", 0], ["Ge", "2e", 0, 0, 0.1782], ["S", "6k", 0.3433, 0, 0.2581]], "relaxed_in": "r²SCAN+rVV10", "starting_structure": "a calculated one from the Alexandria database"}, "values": {"host_band_gap_eV": 1.91, "stable_charges": [1, 0, -1], "transition_levels": [{"charges": "+1/0", "above_valence_band_eV": 0.67, "below_conduction_band_eV": 1.24}, {"charges": "0/-1", "above_valence_band_eV": 0.96, "below_conduction_band_eV": 0.95}], "formation_energy_with_fermi_level_at_valence_band_top_eV": {"+1": 2.17, "0": 2.84, "-1": 3.81}, "formation_energy_with_fermi_level_in_mid_gap_eV": 2.84, "growth_for_these_energies": {"favours_the_defect": "most", "chemical_potentials_from_elements_at_0_K_eV": {"N": -1.03, "S": -0.61}, "in_equilibrium_with": ["elemental Ge", "N₂ gas at 1000 K and 1 bar", "solid In₂S₃ from the Materials Project"]}, "unpaired_electrons": {"+1": 0, "0": 1, "-1": 0}, "capture_of_a_carrier": {"charge_before": -1, "captures": "hole", "zero_phonon_line_eV": 0.96, "relaxation_energy_eV": 0.45, "mean_phonon_energy_meV": 27, "huang_rhys_factor": 16.6, "classical_barrier_to_nonradiative_capture_eV": 0.14, "emission_peak_if_radiative_eV": 0.51, "emission_width_at_300_K_eV": 0.38}}, "ground_state": {"method": "r²SCAN+rVV10", "program": "our DFT code", "energy_above_hull_meV_per_atom": 6, "magnetic_order": "none"}, "notes_on_the_results": {"notes": ["Aligned by the mean electrostatic potential, HSE06's valence-band top lies 0.31 eV below r²SCAN+rVV10's, and its conduction-band bottom 0.15 eV above r²SCAN+rVV10's, whose gap is 1.45 eV with the supercell's settings. Unless it is said below, a deep level stays put while those edges move, so its depth changes by that edge's shift.", "At a charge of −1, it has 2 Ge at 1.91 to 1.96 Å and 2 In at 2.36 Å, where S had 1 Ge at 2.22 Å and 2 In at 2.67 Å, and lies 1.3 Å off the site, and one Ge atom has moved 1.0 Å off its site. At a charge of 0, with one unpaired electron and 38% of the atoms' spin on one Ge, it has 2 Ge at 1.90 to 1.94 Å and 2 In at 2.40 Å, where S had 1 Ge at 2.22 Å and 2 In at 2.67 Å, and lies 1.3 Å off the site, and one Ge atom has moved 0.8 Å off its site. At a charge of +1, it has 2 Ge at 1.84 to 1.99 Å and 2 In at 2.43 to 2.47 Å, where S had 1 Ge at 2.22 Å and 2 In at 2.67 Å, and lies 1.3 Å off the site.", "At a charge of −1 the defect can capture a hole from the valence-band top, which frees 0.96 eV. The atoms then move, by 3.6 amu^½ Å in mass-weighted distance, and give 0.45 eV to phonons, so the emission peaks at 0.51 eV. Of that relaxation, 0.10 eV is the correction for the cell's size, mostly for the ions' polarisation beyond it. The motion and its forces are only those within the cell. By the forces that set off that motion, the phonons' mean energy is 27 meV, and so the Huang–Rhys factor is 17. That makes the band 0.26 eV wide at half its height in the cold, and 0.38 eV at 300 K. The two states' parabolas cross 0.14 eV up, which is the classical barrier to capture without light. Any error in HSE06's gap passes into these energies. Stiff modes rule the phonons' mean energy, so the Huang–Rhys factor is a lower bound. In our tests in GaN, this method's emission peaks were 0.15 to 0.9 eV too low.", "The remaining notes are on the crystal's structure and ground state.", "The crystal lies 6 meV per atom above another structure of this formula, one from our own calculations in space group R-3."]}, "run_times": {"this_property": ["Our DFT code, r²SCAN single point, 2 runs (10 atoms): 7 s (4×4×4 k-mesh) and 10 s (192 k-points) on 4 vCPUs (AMD EPYC).", "Our DFT code, r²SCAN single point with band energies, 2 runs (10 atoms, 4×4×4 k-mesh): 9 s (bands at 15 k-points) and 14 s (bands at 63 k-points) on 4 vCPUs (AMD EPYC).", "Our DFT code, HSE06 single point with band energies (10 atoms, 81 k-points, bands at 1 k-point): 60 s on 16 vCPUs (Intel Xeon).", "Our DFT code, r²SCAN single point with band energies (10 atoms, 96 k-points, bands at 4 k-points): 8 s on 4 vCPUs (Intel Xeon).", "Our DFT code, r²SCAN DFPT Γ-point phonons, permittivity and Born charges with their ground state (10 atoms, 81 k-points, further k-points of its own for the field's response): 93 s on 4 vCPUs (Intel Xeon 6975P-C).", "pydefect, finite-size charge corrections, 17 runs: 1 to 4 s each on 4 vCPUs, summing to 47 s.", "Its runs, timed or not, include those on the perfect crystal, and any on an element, but not those behind its hull of competing phases."]}}